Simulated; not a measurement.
{"formula": "C12H14N2O6S", "space_group": "C2/c", "property": "band gap", "method": {"name": "HSE06, without phonons or spin–orbit coupling, but for the values that name the coupling", "program": "dft", "known_error": "In our tests on crystals of molecules or rare-gas atoms, HSE06's gap was 2 to 4.6 eV narrower than our G₀W₀'s and 3.8 narrower than one measured band gap, though 0.3 above one edge of absorption."}, "notes": ["HSE06's band edges were sought on its k-mesh, at points where the ground state's bands lie at or near their edges, and where its own levels pointed to a narrower gap. So a place that symmetry doesn't fix is usually taken from those bands, and is only rough.", "Coordinates of k are in the reciprocal axes of the conventional cell."], "values": {"band_gap_eV": 4.91, "gap_type": "indirect", "valence_top_at": "near k = (0, 0.5, 0)", "conduction_bottom_at": "Γ", "least_direct_gap_eV": 4.96, "least_direct_gap_at": "near k = (0, 0.46, 0)", "band_gap_with_spin_orbit_eV": 4.91}, "structure": {"cell": {"a": 14.441, "b": 8.75, "c": 11.002, "beta": 109.99}, "sites": [["C", "8f", 0.0308, 0.0997, 0.3148], ["C", "8f", 0.0305, 0.372, 0.3143], ["C", "8f", 0.0621, 0.2356, 0.3811], ["C", "8f", 0.1105, 0.0908, 0.988], ["C", "8f", 0.1883, 0.2947, 0.1241], ["C", "8f", 0.1946, 0.4655, 0.1162], ["H", "8f", 0.054, 0.4796, 0.3638], ["H", "8f", 0.1088, 0.2344, 0.4815], ["H", "8f", 0.123, 0.4818, 0.6001], ["H", "8f", 0.1551, 0.259, 0.1949], ["H", "8f", 0.2213, 0.5001, 0.0386], ["H", "8f", 0.2456, 0.4924, 0.7081], ["H", "8f", 0.2405, 0.2614, 0.854], ["O", "8f", 0.071, 0.2685, 0.7126], ["O", "8f", 0.1249, 0.2405, 0.9967], ["O", "8f", 0.1412, -0.0016, 0.074], ["N", "8f", 0.0545, 0.0505, 0.8614], ["S", "4e", 0, 0.8139, 0.25]], "relaxed_in": "r²SCAN+rVV10", "starting_structure": "a measured one from the Crystallography Open Database"}, "ground_state": {"method": "r²SCAN+rVV10", "program": "dft", "energy_above_hull_meV_per_atom": 240, "band_gap_eV": 4.06, "magnetic_order": "none"}, "notes_on_the_results": {"notes": ["Spin–orbit coupling doesn't change the gap in r²SCAN on this structure, and so is taken not to change HSE06's."]}, "run_times": {"this_property": ["HSE06 single point with band energies (70 atoms, 15 k-points, bands at 7 k-points): 59 s on 32 vCPUs (Intel Xeon).", "r²SCAN single point, 2 runs (70 atoms): 19 s (18 k-points) and 40 s (75 k-points) on 16 vCPUs (Intel Xeon).", "r²SCAN single point with band energies, 2 runs (70 atoms, 18 k-points): 22 s (bands at 23 k-points) and 44 s (bands at 51 k-points) on 16 vCPUs (Intel Xeon).", "r²SCAN+SOC single point with band energies (70 atoms, 18 k-points, with a search for the band edges over many further k-points): 44 s on 16 vCPUs (Intel Xeon).", "Together these used 77 vCPU-minutes.", "Of these, the runs added for a study of the band edges with spin–orbit coupling (methods run: r²SCAN, r²SCAN+SOC) used 45 vCPU-minutes.", "A calculation may also rest on runs that weren't added for it."]}}